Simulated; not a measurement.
{"formula": "Cs2KNpCl6", "space_group": "R-3m", "property": "Bader charges", "method": {"name": "r²SCAN+U (U = 1 eV on Np), with Bader's analysis of the density", "program": "our DFT code", "known_error": "In our tests on over 100 crystals, our DFT code's and VASP's mean charges of an element differed by 0.01 e in the median, and by about 0.3 e at most, in perchlorates, where our DFT code's match a calculation with all the electrons."}, "notes": ["A Bader charge is not an oxidation state: in a salt it's usually smaller, and in an alloy it also counts how the atoms share the space.", "Our own script averages the atoms' charges, and gives any maximum of the density on a bond between two like atoms of a non-metal or metalloid to those atoms.", "The values leave out spin–orbit coupling.", "The remaining notes are on the crystal's structure and ground state.", "The ground state's moments on neptunium are the spins alone, without the orbital moments that spin–orbit coupling brings. The real moments on neptunium, and their order, may be quite different, or they may vanish.", "r²SCAN+U can choose the wrong magnetic order, or give one to a crystal that really has none."], "caution": "The crystal's structure or ground state is in some doubt; see the notes after the results.", "values": {"mean_charges_e": {"Cs": 0.91, "K": 0.85, "Np": 2.09, "Cl": -0.79}, "mean_basin_volumes_Å3": {"Cs": 44.7, "K": 19.6, "Np": 20.6, "Cl": 38.8}}, "structure": {"cell": {"a": 8.066, "c": 19.801}, "sites": [["Cs", "6c", 0, 0, 0.2592], ["K", "3a", 0, 0, 0], ["Np", "3b", 0, 0, 0.5], ["Cl", "18h", 0.1568, 0.8432, 0.5826]], "relaxed_in": "r²SCAN+U (U = 1 eV on Np)", "starting_structure": "a calculated one from the Open Quantum Materials Database"}, "ground_state": {"method": "r²SCAN+U", "program": "our DFT code", "energy_above_hull_meV_per_atom": 22, "magnetic_order": "ferromagnetic", "kind_of_order_is_decided_in_this_method": false}, "notes_on_the_results": {"notes": ["The basins leave out 3% of the cell, where the density is under 0.001 electrons per bohr³.", "The remaining notes are on the crystal's structure and ground state.", "The magnetic order is undecided, since the lowest states are too close to rank with confidence. The spins lie 8.1 Å or more apart and hardly couple, so they would be paramagnetic at all but the lowest temperatures."]}, "run_times": {"this_property": ["Our DFT code, r²SCAN+U single point with Bader charges (10 atoms, 128 k-points, spin-polarised): 92 s on 4 vCPUs (Intel Xeon)."]}}